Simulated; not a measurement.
{"formula": "CaLaIr4", "space_group": "F-43m", "property": "Mössbauer parameters", "of": {"nucleus": "193Ir"}, "method": {"name": "r²SCAN", "program": "dft", "known_error": "These runs use's own PAW data, which differ from the ground state's."}, "notes": ["Spin–orbit coupling is left out, which can move the gradients at and beside Ir. In our tests it moved some heavy elements' by next to nothing, and Bi's in Bi₂Se₃ by over half."], "structure": {"cell": {"a": 7.628}, "sites": [["Ca", "4a", 0, 0, 0], ["La", "4c", 0.25, 0.25, 0.25], ["Ir", "16e", 0.6253, 0.6253, 0.6253]], "relaxed_in": "r²SCAN", "starting_structure": "a calculated one from the Alexandria database"}, "values": {"sites": {"Ir": {"isomer_shift_mm_per_s": 1.2, "quadrupole_splitting_mm_per_s": -3.51, "Vzz_1e21_V_per_m2": -22.7, "asymmetry": 0, "Vzz_axis": "along ⟨111⟩"}}}, "ground_state": {"method": "r²SCAN", "program": "dft", "energy_above_hull_meV_per_atom": 8, "magnetic_order": "none"}, "notes_on_the_results": {"notes": ["The parameters are for atoms at rest. Velocities are for the γ ray of 73 keV. The splitting has the sign of eQVzz, for the ground level's tabulated quadrupole moment Q of +751 mb (Stone, IAEA, INDC(NDS)-0833, 2021).", "By Löwdin's projections in the DFT code, Ir's d orbitals hold 7.99 electrons, and dxy + dx²−y² − (dxz + dyz)/2 − dz² is +0.31, with z along the axis of Vzz. These counts move charge from anions to cations, so they compare only between sites with like neighbours, and to about 0.03 electron. A positive imbalance makes Vzz more positive, but uneven p orbitals, which aren't counted, often outweigh it.", "The isomer shift is against Ir metal, from the density at the nucleus by a straight line that is fitted to the measured shifts of 7 sites. So few sites make the known error itself unsure, and five of them are complex ions, which we calculated in salts of our own choice."]}, "run_times": {"this_property": ["r²SCAN single point with electric field gradients (6 atoms, 15×15×15 k-mesh): 43 s on 4 vCPUs (Intel Xeon).", "r²SCAN single point with electric field gradients on a coarser k-mesh as a check (6 atoms, 12×12×12 k-mesh): 10 s on 4 vCPUs (Intel Xeon).", "r²SCAN single point (6 atoms, 9×9×9 k-mesh): 13 s on 4 vCPUs (AMD EPYC).", "Together these used 4.4 vCPU-minutes."]}}